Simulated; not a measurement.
{"what": "The passage of one W atom through monolayer h-BN with a divacancy.", "series": ["Metals through monolayer h-BN with a divacancy (the metal changes)", "W through openings in monolayer h-BN (the opening changes)", "W through sheets with a divacancy (the sheet changes)"], "method": "Plane-wave PAW DFT in our DFT code, with a smooth cutoff about 510 eV, Gaussian smearing of 0.01 eV, a dipole correction and a search for lower electronic states at each minimum and top. Structures, and every value that names no other method, are from r²SCAN+rVV10 on Γ alone, at its own lattice constant. The values of HSE06+rVV10, rev-vdW-DF2, RPBE are single points at those structures, and not their own minima or saddles. HSE06's rVV10 has our DFT code's own fitted damping. RPBE has no dispersion. The periodic cell is neutral, with one guest, and the sheet free-standing, with no substrate, metal film or field. Energies are static, with no zero-point or thermal terms, and with collinear spin and no spin–orbit coupling.", "search": "The learned potential PET-MAD-S 1.6 proposed the structures: it dropped the atom on up to ten spots of each face (or of one, where they're alike) and put it at 16 random places in the sheet, all within 2.5 Å of the defect's middle, and relaxed 11 ways through, of which 1 had its minima relaxed in DFT. The minima and tops given here were then relaxed in r²SCAN+rVV10, with every atom free and the cell fixed, the tops by a climbing elastic band. The atom was also dropped into the widest channel in r²SCAN+rVV10 itself. The path is the lowest over all those hops, which may be joined through copies by symmetry. Hops that looked far lower than the highest weren't climbed. No path was tried on which the atom stays behind in place of one of the sheet's, so a lower route may exist.", "lab_check": "The barriers are unchecked, as we found no measured one for a metal's passage through a known opening. Against related measurements, mostly on supported sheets or bulk crystals, r²SCAN+rVV10 missed two of our marks. Taking a top under the free atom's energy plus 0.3 eV as passable, it gave 4 of 5 reported outcomes (3 of them inferred with DFT's help), but not the only one that was blocked, Au at bilayer silica. For K on graphene it gave a binding 46% (0.46 eV) stronger, and a height just over 7% lower, than those on graphite, against marks of 25% and 7%. It met our marks on 6 bond lengths in graphene's holes (1.2% off on average; 4 are EXAFS fits of N-doped carbon powders) and on adatoms' sites and magnetism (5 of 6 right, but not Co's site).", "known_errors": "The search can miss a lower path or minimum. A second one, with other random starts and twice the effort, moved 5 of 58 random cases' barriers by over 0.1 eV: one down by 0.4 eV (53%), and four up by 8 to 14%. Another learned potential led DFT to a barrier over 0.1 eV lower in 2 of 27 (by 4 to 5%), and to such a deeper minimum in 1 of 28 (by 7% of its binding). Cells about twice as large moved 10 barriers by 0.05 eV on average (1.5% of their mean, but 45% of the smallest), and their binding energies by up to 7%, though the cases that depend most on the k-mesh weren't among them. In 4 cases VASP, on the same structures, differed by up to 0.02 eV in the barrier (at most 8%) and up to 0.13 eV in the binding energy (29% of that one).", "definitions": "A minimum counts if the guest has pulled none of the sheet's atoms from its place and lies within 3.3 Å of the defect's axis, or else only where no other was found. A landing is the lowest such one that an atom dropped from that side relaxed into, which can lie within the sheet, or at which the proposed paths stopped at over 0.5 Å from the middle on that side, if the way from there has the same top. A barrier is the path's top over that landing, so it leaves out the energy to get away again afterwards. The binding energy is the free atom's and the empty sheet's, less that of the deepest minimum that counts, which needn't lie on the path. A height is over the sheet's middle plane, as that lies about the atom. The solid metal is bcc W.", "empty_sheet": {"cell": "B35N35", "unstrained_lattice_constant_A": 2.499, "faces_are_alike": true, "widest_straight_channel_radius_to_the_nuclei_A": 1.9, "buckling_A": 0.02, "cell_moment_muB": {"r²SCAN+rVV10": 0.0, "HSE06+rVV10": 0.0, "rev-vdW-DF2": 0.0, "RPBE": 0.0}, "highest_filled_and_lowest_empty_level_from_the_upper_vacuum_eV": {"r²SCAN+rVV10": [-6.04, -4.43], "HSE06+rVV10": [-6.59, -4.02]}, "about": "This is the lowest form that was found from starts near the plain cut. One whose atoms have hopped to other sites could be lower.", "largest_move_as_the_opening_relaxed_A": 0.24}, "free_atom_moment_muB": {"r²SCAN+rVV10": 6.0, "HSE06+rVV10": 6.0, "rev-vdW-DF2": 6.0, "RPBE": 6.0}, "outcome": "In r²SCAN+rVV10 the cell's moment is 2 μB at the upper landing and 0 at the top, so the barrier assumes that the spin changes freely on the way. In r²SCAN+rVV10 the opening holds the atom 8.8 eV more tightly than the perfect sheet does, so getting away costs more than passing.", "energies": {"barrier_from_above_eV": {"r²SCAN+rVV10": 1.02, "HSE06+rVV10": 1.11, "rev-vdW-DF2": 0.89, "RPBE": 0.94}, "binding_energy_eV": {"r²SCAN+rVV10": 9.11, "HSE06+rVV10": 9.3, "rev-vdW-DF2": 9.3, "RPBE": 8.19}, "top_over_the_free_atom_eV": {"r²SCAN+rVV10": -8.09, "HSE06+rVV10": -8.19, "rev-vdW-DF2": -8.41, "RPBE": -7.25}, "deepest_minimum_over_the_solid_metal_eV": {"r²SCAN+rVV10": -0.75}, "top_over_the_solid_metal_eV": {"r²SCAN+rVV10": 0.27}, "deepest_minimum_over_an_adatom_on_the_perfect_sheet_eV": {"r²SCAN+rVV10": -8.77, "HSE06+rVV10": -8.97, "rev-vdW-DF2": -8.96, "RPBE": -8.31}, "top_over_an_adatom_on_the_perfect_sheet_eV": {"r²SCAN+rVV10": -7.75, "HSE06+rVV10": -7.86, "rev-vdW-DF2": -8.06, "RPBE": -7.37}}, "agreement": {"barrier_from_above": "The 4 functionals span 0.22 eV (22% of r²SCAN+rVV10's value), and agree on the sign.", "binding_energy": "The 4 functionals span 1.11 eV (12% of r²SCAN+rVV10's value), and agree on the sign.", "top_over_the_free_atom": "The 4 functionals span 1.16 eV (14% of r²SCAN+rVV10's value), and agree on the sign."}, "rates": {"about": "log₁₀ of the passages a second of an atom at the upper landing, by Arrhenius's law with an assumed, and not calculated, attempt frequency of 10¹³ per second. It leaves out getting away on the far side, and the atom's leaving by easier ways.", "at_100_C": {"r²SCAN+rVV10": -0.8, "HSE06+rVV10": -2.0, "rev-vdW-DF2": 1.0, "RPBE": 0.3, "spread_in_decades": 3.0}, "at_400_C": {"r²SCAN+rVV10": 5.4, "HSE06+rVV10": 4.7, "rev-vdW-DF2": 6.3, "RPBE": 6.0, "spread_in_decades": 1.6}}, "landing_from_above": {"height_A": 0.8, "nearest_neighbours_A": {"N": [1.95, 2.01], "B": [2.12, 2.3, 2.59]}, "guest_hirshfeld_moment_muB": 1.64, "guest_bader_charge_e": 1.2, "largest_move_of_a_sheet_atom_A": 0.58, "cell_moment_muB": {"r²SCAN+rVV10": 2.0, "HSE06+rVV10": 2.0, "rev-vdW-DF2": 2.0, "RPBE": 2.0}, "highest_filled_and_lowest_empty_level_from_the_upper_vacuum_eV": {"r²SCAN+rVV10": [-4.25, -3.1], "HSE06+rVV10": [-4.75, -2.78]}}, "top_of_the_path": {"height_A": 0.0, "nearest_neighbours_A": {"N": [1.91, 1.91], "B": [2.18, 2.18, 2.61, 2.61]}, "guest_hirshfeld_moment_muB": 0.09, "guest_bader_charge_e": 1.3, "largest_move_of_a_sheet_atom_A": 0.69, "cell_moment_muB": {"r²SCAN+rVV10": 0.0, "HSE06+rVV10": 0.0, "rev-vdW-DF2": 0.0, "RPBE": 0.0}, "highest_filled_and_lowest_empty_level_from_the_upper_vacuum_eV": {"r²SCAN+rVV10": [-4.27, -2.68], "HSE06+rVV10": [-4.7, -2.4]}, "energy_of_bending_the_sheet_alone_eV": 2.19}, "path": {"about": "From above to below, in r²SCAN+rVV10. Energies count from the landing from above, and the images' include the smearing's entropy.", "steps": [{"minimum_eV": 0.0, "height_A": 0.8, "nearest_neighbours_A": {"N": [1.95, 2.01], "B": [2.12, 2.3, 2.59]}}, {"hop": "climbed", "top_eV": 1.02, "images_height_A": [0.8, 0.64, 0.0, -0.63, -0.8], "images_eV": [0.0, 0.08, 1.02, 0.09, 0.0], "images_cell_moment_muB": [2.0, 2.0, 0.0, 2.0, 2.0]}, {"minimum_eV": 0.0, "height_A": -0.8, "nearest_neighbours_A": {"N": [1.95, 2.01], "B": [2.12, 2.3, 2.59]}}], "crosses_this_far_from_the_axis_A": 0.3, "higher_paths_tops_eV": [1.29]}, "structures": {"about": "Cartesian positions in Å, from r²SCAN+rVV10, of the guest and of 24 of the sheet's atoms about its way.", "cell": [[14.996, 0.0, 0.0], [-7.498, 12.987, 0.0], [0.0, 0.0, 14.0]], "empty": ["B -1.95 2.53 0.00", "N -0.71 1.88 0.00", "N -1.90 3.98 0.00", "B 1.90 -3.95 0.00", "B 0.79 -1.63 0.00", "N 1.93 -2.51 0.00", "B 1.81 0.13 0.00", "N 3.14 -0.41 0.00", "B 0.60 2.41 0.00", "N 1.81 1.63 0.00", "B -0.63 4.66 0.00", "N 0.61 3.90 0.00", "B 3.19 -1.84 0.00", "B 4.37 0.33 0.00", "B 3.07 2.43 0.00", "N -4.39 -0.34 0.00", "B -4.35 -1.78 0.00", "N -3.07 -2.48 0.00", "B -3.17 0.42 0.00", "N -1.98 -0.32 -0.01", "N -3.20 1.85 0.00", "B -0.57 -3.87 0.00", "B -1.79 -1.72 0.00", "N -0.51 -2.38 0.00"], "landing_from_above": ["W -0.07 0.34 0.90", "B -1.85 2.52 -0.11", "N -0.57 1.86 -0.21", "N -1.87 3.97 -0.18", "B 1.85 -3.95 0.03", "B 0.53 -1.79 0.26", "N 1.82 -2.49 0.10", "B 1.91 0.39 0.14", "N 3.12 -0.35 0.01", "B 0.65 2.59 -0.16", "N 1.89 1.84 0.04", "B -0.63 4.71 -0.21", "N 0.64 4.01 -0.20", "B 3.09 -1.79 0.04", "B 4.38 0.37 0.00", "B 3.15 2.56 0.02", "N -4.36 -0.38 0.18", "B -4.39 -1.82 0.13", "N -3.15 -2.56 0.14", "B -3.08 0.32 0.28", "N -1.89 -0.46 0.54", "N -3.08 1.77 0.09", "B -0.64 -4.01 0.07", "B -1.91 -1.87 0.30", "N -0.66 -2.58 0.20"], "top_of_the_path": ["W -0.28 0.16 0.00", "B -1.87 2.54 -0.30", "N -0.60 1.93 -0.66", "N -1.87 3.98 -0.25", "B 1.87 -3.96 -0.15", "B 0.63 -1.79 -0.31", "N 1.87 -2.51 -0.25", "B 1.86 0.35 0.31", "N 3.11 -0.37 0.25", "B 0.65 2.58 -0.34", "N 1.87 1.78 -0.13", "B -0.62 4.71 -0.24", "N 0.64 4.00 -0.25", "B 3.11 -1.80 0.00", "B 4.36 0.36 0.16", "B 3.13 2.51 -0.07", "N -4.39 -0.37 0.25", "B -4.39 -1.82 0.24", "N -3.14 -2.56 0.25", "B -3.14 0.35 0.30", "N -1.97 -0.44 0.66", "N -3.08 1.78 0.00", "B -0.61 -3.96 0.07", "B -1.91 -1.85 0.34", "N -0.61 -2.51 0.13"]}, "run_times": ["relaxation with r²SCAN+rVV10 in our DFT code (2 atoms): 4 s on 8 vCPUs (AMD EPYC).", "starting structures, relaxed by the learned potential PET-MAD-S 1.6 (70 atoms): 67 s on 4 vCPUs (AMD EPYC).", "r²SCAN+rVV10 relaxations in our DFT code, with searches for lower electronic states, 23 runs (70 to 71 atoms): 45 to 245 s each on 16 vCPUs (AMD EPYC).", "a search for resting places and paths, by the learned potential PET-MAD-S 1.6 (71 atoms): 695 s on 8 vCPUs (AMD EPYC).", "r²SCAN+rVV10 climbing elastic band in our DFT code, with a search for lower electronic states at its top, 3 runs (71 atoms): 648 to 1,123 s each on 16 vCPUs (AMD EPYC).", "single points in our DFT code, with searches for lower electronic states, by r²SCAN+rVV10, rev-vdW-DF2, RPBE, 4 runs (1 to 71 atoms): 49 to 272 s each on 16 vCPUs (AMD EPYC).", "HSE06+rVV10 single point in our DFT code, started from r²SCAN+rVV10's, with searches for lower electronic states, 4 runs (1 to 71 atoms): 19 to 38 s each on one H200.", "single points in our DFT code, with searches for lower electronic states, by r²SCAN+rVV10 (70 atoms): 106 s on 16 vCPUs (AMD EPYC).", "r²SCAN+rVV10 relaxation of the solid metal in our DFT code (1 atoms): 9 s on 8 vCPUs (AMD EPYC)."]}